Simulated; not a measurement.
{"formula": "Cu3Al", "space_group": "Pm-3m", "property": "shifts of the vibrations at Γ with pressure", "method": {"name": "harmonic modes at Γ, from force constants by perturbation theory in r²SCAN, in cells with 2% less and more volume, with the shape and atoms relaxed", "program": "The DFT code, with our own scripts for the modes and their slopes", "known_error": "In our only test on a metal, Sb, the slope was nearly twice the measured one, while in 14 insulators without moments, half of 62 measured slopes, all under 10 cm⁻¹ per GPa, were met within 0.4."}, "notes": ["A Grüneisen parameter is −d ln ν/d ln V, and a slope is that times the frequency over the bulk modulus, both at zero pressure and 0 K.", "In our tests, two codes' Grüneisen parameters differed by up to 0.15 for lines above 170 cm⁻¹, and mostly by up to 0.4 for those from 90 to 150, and none under 90 was compared. For a line near 90 cm⁻¹ that pressure softens fast, they were −5.9 and −4.4.", "The k-points can move a metal's low modes far: in our tests a denser mesh raised one by half in one metal, and made a large imaginary one real in another."], "caution": "Some of these results are doubtful; see the notes after them.", "values": {"highest_mode_slope_cm-1_per_GPa": 4.0, "highest_mode_gruneisen_parameter": 1.97, "least_gruneisen_parameter_of_modes_from_50_cm-1": 1.97, "modes": [{"frequency_cm-1": 166, "symmetry": "T2u", "allowed_in": "neither Raman nor infrared", "gruneisen_parameter": 2.2, "slope_cm-1_per_GPa": 2.4, "kinetic_energy_and_motion": "Cu 100%"}, {"frequency_cm-1": 200, "symmetry": "T1u", "allowed_in": "infrared", "gruneisen_parameter": 2.12, "slope_cm-1_per_GPa": 2.8, "kinetic_energy_and_motion": "Cu 88%"}, {"frequency_cm-1": 305, "symmetry": "T1u", "allowed_in": "infrared", "gruneisen_parameter": 1.97, "slope_cm-1_per_GPa": 4.0, "kinetic_energy_and_motion": "Al 76%, Cu 24%"}], "bulk_modulus_GPa": 151}, "structure": {"cell": {"a": 3.642}, "sites": [["Cu", "3c", 0, 0.5, 0.5], ["Al", "1a", 0, 0, 0]], "relaxed_in": "r²SCAN", "starting_structure": "an ordered model of a disordered alloy, made by putting other elements into a structure from the Materials Project or the Crystallography Open Database and relaxing it with the learned potential PET-OMat"}, "ground_state": {"method": "r²SCAN", "program": "dft", "energy_above_hull_meV_per_atom": 11, "magnetic_order": "none"}, "notes_on_the_results": {"notes": ["If it's really a metal, free electrons largely hide the infrared lines.", "A separate calculation of its harmonic spectrum, by frozen waves, found no imaginary mode at its own wavevectors.", "The remaining notes are on the crystal's structure and ground state.", "The crystal lies 11 meV per atom above another structure of this formula, one from the Materials Project in space group Pmmn."]}, "run_times": {"this_property": ["r²SCAN relaxation in a fixed cell, 3 runs (4 atoms, 4,394 k-points, 1 step): 11 to 12 s each on 4 vCPUs (AMD EPYC), summing to 35 s.", "r²SCAN DFPT Γ-point phonons with their ground state, 3 runs (4 atoms, 4,394 k-points): 77 s to 2.2 min each on 16 vCPUs (AMD EPYC), summing to 5.5 min.", "Together these used 91 vCPU-minutes."]}}